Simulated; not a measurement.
{"formula": "Sr3ScSb3", "space_group": "P2_1/c", "property": "surface energy and band edges", "of": {"face": "(0 1 0)", "termination": "Sb, with Sr at 0.70 Å, half a plane of Sr at 1.14 Å, half a plane of Sr at 1.33 Å and ScSb2 at 2.67 Å beneath it as cut"}, "method": {"name": "r²SCAN+rVV10 on a slab, with HSE06 for the band edges that are marked so", "program": "dft", "known_error": "In our tests on ten faces, ionisation energies were on average 0.4 eV off in HSE06 and 0.8 in r²SCAN, and up to 1.1 and 1.7 too low (MgO), and seven faces' affinities 0.3 and 0.4 eV off on average, and up to 0.9 and 1.2; the surface energy is untested."}, "notes": ["The cut isn't flat, but goes round some atoms.", "The slab is bare and stoichiometric. A learned potential (PET-OMat) chose its cut and starting positions, from which r²SCAN+rVV10 relaxed it, with its middle held. A reconstruction may have been missed.", "The values leave out spin–orbit coupling.", "The remaining notes are on the crystal's structure and ground state.", "The gap in r²SCAN+rVV10 is typically 20 to 30% too narrow, by our tests."], "caution": "Some of these results are doubtful; see the notes after them.", "structure": {"cell": {"a": 9.324, "b": 8.369, "c": 13.035, "beta": 98.88}, "sites": [["Sr", "4e", 0.0928, 0.2373, 0.0841], ["Sr", "4e", 0.2223, 0.7399, 0.2254], ["Sr", "4e", 0.4007, 0.1854, 0.8865], ["Sc", "4e", 0.3169, 0.5806, 0.9644], ["Sb", "4e", 0.0969, 0.0771, 0.3362], ["Sb", "4e", 0.2457, 0.6014, 0.4945], ["Sb", "4e", 0.4372, 0.0803, 0.6469]], "relaxed_in": "r²SCAN+rVV10", "starting_structure": "a guess, made by putting other elements into another crystal's structure, and relaxing or resizing it with learned potentials", "slab": {"atoms": 84, "thickness_A": 25.1, "surface_cell": {"a": 9.32, "b": 13.04, "gamma": 98.9}}}, "values": {"surface_energy_J_per_m2": 0.86, "ionisation_energy_eV": 4.01, "electron_affinity_eV": 2.65, "ionisation_energy_hse06_eV": 4.1, "electron_affinity_hse06_eV": 2.35, "gap_at_face_eV": 1.36, "tensile_surface_stress_averaged_over_directions_N_per_m": 0.0, "outer_atoms_move_out_from_slab_middle_A": {"Sb": 0.07}}, "ground_state": {"method": "r²SCAN+rVV10", "program": "dft", "energy_above_hull_meV_per_atom": 8, "magnetic_order": "none"}, "notes_on_the_results": {"notes": ["The cut breaks 15.0 Sr–Sb (3.23 to 3.67 Å) bonds per nm², besides 1.7 Sr–Sc (3.45 Å) contacts, for the two new faces together.", "Another cut of this face, which the learned potential puts about as low or lower, wasn't calculated to the end or failed a check."]}, "run_times": {"this_property": ["The learned potential PET-OMat, first guess at the structure, which DFT may not use (28 atoms): 10 s on 4 vCPUs (Intel Xeon).", "The learned potential PET-OMat, screening and relaxations of candidate slabs, 4 runs: from 79 s (at most 128 atoms, 1 face) to 6.4 min (at most 128 atoms, 13 faces) on 16 vCPUs, summing to 12 min.", "r²SCAN+rVV10 relaxation in a fixed cell, 8 runs (4 k-points, cell with vacuum): from 26 s (28 atoms, 4 steps) to 2.1 min (56 atoms, 11 steps) on 16 vCPUs (AMD EPYC), summing to 9.2 min.", "r²SCAN+rVV10 single point, 13 runs: from 10 s (28 atoms, 18 k-points) to 73 s (84 atoms, 6 k-points, cell with vacuum) on 16 vCPUs, summing to 7.9 min.", "r²SCAN+rVV10 single point (28 atoms, 4 k-points, cell with vacuum): 41 s on 4 vCPUs (AMD EPYC).", "r²SCAN+rVV10 single point with band energies, 5 runs: from 15 s (28 atoms, 18 k-points, bands at 1 k-point) to 4.3 min (84 atoms, 6 k-points, bands at 14 k-points, cell with vacuum) on 16 vCPUs (AMD EPYC), summing to 13 min.", "r²SCAN+rVV10 single point with band energies (28 atoms, 8 k-points, bands at 1 k-point): 26 s on 4 vCPUs (AMD EPYC).", "HSE06 single point (28 atoms, 9 k-points): 34 s on 32 vCPUs (Intel Xeon).", "HSE06 single point, 3 runs (cell with vacuum): from 58 s (28 atoms, 4 k-points) to 98 s (56 atoms, 2 k-points) on 16 vCPUs (AMD EPYC), summing to 3.9 min.", "Together these used 13 vCPU-hours.", "These runs were for 4 cuts of its faces together."]}}